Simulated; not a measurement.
{"fragment": "SiN(C(CH3)(NCH3))(CH3)", "formula": "SiC4H9N2", "face": "Cu(111)", "about": "Part of a network of reactions for the thermal atomic layer deposition of Cu on itself. The slab was cut from the crystal at rev-vdW-DF2's lattice (a = 3.608 Å), and is 6.2 Å thick, with its lowest 50% of atoms held. In rev-vdW-DF2's tests of this slab with Cl, CO and an adatom, a finer k-mesh than the energies' moved an energy of adsorption by up to 0.02 eV (1.4%), a wider cell (where the site was the same) by 0.03 eV (2.2%), and more held layers by 0.04 eV (3.0%), where the percentages are of those energies' mean size.", "method": "Plane-wave PAW DFT. rev-vdW-DF2 made the structures and vibrations, from starts that learned potentials proposed, and r²SCAN+rVV10, optB88-vdW and RPBE are single points on those structures. optB88-vdW is close kin to rev-vdW-DF2, so their agreement shows little, and RPBE has no dispersion, so it binds large fragments too weakly. A star marks what is adsorbed. Each fragment is alone in its cell on a clean face, where a film that grows is crowded and rough. Energies are electronic, with no zero-point energy unless they say so. The slab is Cu64, with its lowest 32 atoms held, in a cell of 0.90 nm² by 27.5 Å, with a dipole correction. Its k-mesh is 2×2 shifted for structures and 4×4 shifted for energies, which are extrapolated from a Gaussian smearing of 0.2 eV. Each energy had a search for lower electronic states. rev-vdW-DF2's also tested for a magnet, and the other methods have spin only where it found one. Free molecules and solids were relaxed in rev-vdW-DF2 too, in cells and meshes of their own, and each method has one cutoff for them and the slab. Atoms count as bonded within 1.22 times the sum of their covalent radii plus 0.1 Å, and hollows of different stacking aren't told apart. Wavenumbers are with the slab held still, so by the reduced mass the stretch of a bond to one of its atoms is too low, by up to about half where that atom is much the lighter.", "search": "The learned potential PET-MAD relaxed 112 starts, which were made by docking it at random sites. It then tried 96 changes to the lowest. Another learned potential relaxed 144 more starts. DFT relaxed 5 of the proposed structures.", "known_errors": ["Against 9 binding energies of H, O and small molecules on Ru, Rh and Ir, derived from measurements, the mean absolute error was 0.33 eV (29% of the mean size) in rev-vdW-DF2, 0.49 (43%) in r²SCAN+rVV10, 0.33 (29%) in optB88-vdW and 0.29 (25%) in RPBE. In rev-vdW-DF2, all of them were too strong. RPBE's error is mostly that of NH₃ and two alkanes, which it binds too weakly or not at all. In rev-vdW-DF2, 7 differences between them of over 0.2 eV (0.61 on average) were 25% off, and 100% had the right sign. So rev-vdW-DF2 missed our pass mark (0.2 eV and 25%, with differences under 50% off and 85% right in sign). Trends between faces are barely tested. No measured case had a halogen, a precursor or a large ligand, or was on Mo or a compound.", "A random 75 early fragments were searched again, about three times as hard and from another seed. In rev-vdW-DF2 that found a state over 0.1 eV lower (3% of a mean formation energy) in 6 of them, by at most 0.8 eV. The larger ones among them had had about 50 to 65 starts on PET-MAD, where later ones have 112."], "first_starts_that_became_something_else_on_PET-MAD": {"[CH3][N]1[Si]2[N]([CH3])[C]12[CH3]*": 15, "cyclo[C(CH3)(NCH3)N(CH3)Si]*": 13}, "formation_energy_eV": {"reaction": "4 CH4(g) + 2 NH3(g) + SiH4(g) → SiN(C(CH3)(NCH3))(CH3)* + 8.5 H2(g)", "rev-vdW-DF2": 3.59, "r²SCAN+rVV10": 3.95, "optB88-vdW": 3.53, "RPBE": 5.58, "range": "2.05 eV, 49% of their mean size (0.42 eV without RPBE)", "signs": "agree"}, "in_rev-vdW-DF2": {"bonded": "N to 1 Cu; Si to 4 Cu", "bonds_to_the_slab_Å": {"N5–Cu(s)": [2.08], "Si16–Cu(s)": [2.21, 2.21, 2.35, 2.55]}, "own_bonds_Å": {"C1–N5": 1.46, "N5–C6": 1.31, "C6–C7": 1.51, "C6–N11": 1.37, "N11–C12": 1.46, "N11–Si16": 1.77}, "bader_charge_e": 0.25, "bader_charges_e": {"C1": 0.32, "N5": -1.11, "C6": 1.02, "C7": 0.02, "N11": -1.44, "C12": 0.34, "Si16": 0.96}, "work_function_eV": {"clean": 5.02, "with_it": 3.16}, "d_band_centre_of_the_bonded_atoms_when_clean_eV": -2.44, "largest_move_of_a_slab_atom_Å": 0.6, "wavenumbers_cm-1": "20i 35 40 74 109 145 155 185 186 242 245 254 305 339 395 481 528 565 672 840 968 1003 1024 1069 1096 1103 1134 1180 1328 1351 1384 1412 1417 1423 1436 1444 1452 1458 1530 2886 2921 2949 2956 2956 2983 3004 3005 3078", "poses_and_their_eV_above_it_on_the_structures_mesh": [["N to 1 Cu; Si to 4 Cu", 0.0], ["N to 1 Cu; Si to 4 Cu", 0.02], ["Si to 3 Cu", 0.25], ["N to 1 Cu (×2); Si to 3 Cu", 0.47]], "structure_Å": "C1 0.00 0.00 3.07; H2 0.84 0.19 3.75; H3 -0.94 0.30 3.56; H4 0.13 0.65 2.19; N5 -0.04 -1.39 2.63; C6 -0.08 -2.31 3.56; C7 -0.12 -1.93 5.02; H8 0.83 -1.44 5.31; H9 -0.26 -2.79 5.68; H10 -0.92 -1.21 5.21; N11 -0.10 -3.64 3.22; C12 -0.15 -4.70 4.23; H13 0.72 -4.67 4.90; H14 -1.08 -4.66 4.83; H15 -0.13 -5.67 3.70; Si16 -0.09 -4.12 1.52; Cu(s) -0.08 -1.76 0.58; Cu(s) -0.09 -6.01 0.13; Cu(s) -1.55 -3.79 -0.10; Cu(s) 1.38 -3.79 -0.10"}, "run_times": ["a search for a fragment's poses with the learned potential PET-MAD (80 atoms): 1,209 s on 16 vCPUs (Intel Xeon).", "relaxations with a learned potential, and not DFT (80 atoms): 43 s on one shared H100.", "rev-vdW-DF2 relaxation of a slab, 6 runs (64 to 80 atoms): 33 to 1,023 s each on 16 vCPUs (AMD EPYC, Intel Xeon).", "rev-vdW-DF2 single point on a slab, with a search for lower electronic states, 3 runs (64 to 80 atoms): 21 to 641 s each on 16 vCPUs (AMD EPYC).", "r²SCAN+rVV10 single point on a slab, with a search for lower electronic states, 2 runs (64 to 80 atoms): 213 to 349 s each on 16 vCPUs (AMD EPYC, Intel Xeon).", "optB88-vdW single point on a slab, with a search for lower electronic states, 2 runs (64 to 80 atoms): 92 to 155 s each on 16 vCPUs (AMD EPYC, Intel Xeon).", "RPBE single point on a slab, with a search for lower electronic states, 2 runs (64 to 80 atoms): 63 to 87 s each on 16 vCPUs (AMD EPYC, Intel Xeon).", "rev-vdW-DF2 force constants of an adsorbate by finite differences in the DFT code, 3 runs (80 atoms): 416 to 1,553 s each on 16 vCPUs (AMD EPYC, Intel Xeon)."]}